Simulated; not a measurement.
{"material": "CuSn with In on 1 of 10 Sn sites", "family": "alloyed compounds of solder joints and wire bonds", "design": {"compound": "CuSn", "pad_additive": "none", "pad_percent": 20, "solder_additive": "In", "solder_percent": 10}, "formula": "Cu10Sn9In", "started_from": "a structure of the plain compound from a list of calculated crystals, which a learned potential may have relaxed", "space_group_of_that_start": "P6_3/mmc", "method": "r²SCAN, at 0 K, with the cell and atoms relaxed and without spin–orbit coupling", "check_against_measurements": {"summary": "For plain compounds the change of volume passed its check against diffraction, where differences between two missed by 1.6 percentage points (root mean square, 106 crystals), or 2.1 for those of Fe and Co (19). So did an additive's effect on it in alloys without Fe or Co, missing by 0.8 in 10 series. The heat was compared with calorimetry on 52 crystals, and on 11 additions, whose effects it missed by 3.7 kJ for each mole of atoms, against a bar of 2.5, and the energy above rivals is unchecked.", "properties": {"change of volume": {"bar": "missed, with an error in an additive's effect of 1.01 percentage points in alloys with Fe or Co, the only ones that missed, against a bar of 1 and 1.7 for predicting no change", "least_change_taken_as_resolved": "2.2 percentage points"}, "heat of reaction": {"bar": "missed, with an error in a change of 11 kJ for each mole of atoms, against a bar of 8 and 27 for predicting no change", "least_change_taken_as_resolved": "11.1 kJ/mol of atoms"}}}, "warnings": "The compound is in the lowest of the ordered structures that were tried, which isn't always the one that is known, and it may form only when hot or under pressure. Most measured compounds of Cu, Ni, Fe and Co give out more heat than is calculated, so a positive heat needn't mean that one doesn't form. The rivals are the elements and a list of binary compounds, calculated in the same way, with no solid solutions or ternary compounds. Phonons aren't tested.", "volume_change_on_forming_from_the_solid_elements_percent": -4.69, "heat_of_formation_kJ_per_mole_of_atoms": -4.98, "energy_above_its_rivals_kJ_per_mole_of_atoms": -0.22, "rivals_lowest_mixture_by_shares_of_the_atoms": {"In": 0.029, "Cu7In3": 0.071, "CuSn": 0.9}, "largest_move_of_an_atom_on_relaxing_angstrom": 0.04, "largest_strain_of_the_cells_shape_percent": 0.1, "passes_the_test_of_stability": true, "test_of_stability": "On relaxing, no atom moves by over 0.6 Å and the cell's shape strains by at most 12%. The crystal also lies at most 5 kJ for each mole of atoms above its rivals, or, if the compound without additives already lies above its own rivals, at most 5 kJ more than that.", "volume_cubic_angstrom_per_atom": 18.526, "density_g_per_cm3": 8.151, "structure_before_relaxing": {"cell_angstrom": [[7.9879, -3.5835, 0.0], [7.9879, 3.5835, 0.0], [-0.0503, 0.0, 6.5117]], "symbols": ["Cu", "Cu", "In", "Sn", "Cu", "Cu", "Sn", "Sn", "Cu", "Cu", "Sn", "Sn", "Cu", "Cu", "Sn", "Sn", "Cu", "Cu", "Sn", "Sn"], "fractional_positions": [[0.7, 0.4, 0.15], [0.8, 0.5, 0.45], [0.81667, 0.18333, 0.5], [0.58333, 0.61667, 0.8], [0.1, 0.8, 0.35], [0.2, 0.9, 0.65], [0.21667, 0.58333, 0.7], [0.98333, 0.01667, 0.0], [0.3, -0.0, 0.95], [0.4, 0.1, 0.25], [0.41667, 0.78333, 0.3], [0.18333, 0.21667, 0.6], [0.5, 0.2, 0.55], [0.6, 0.3, 0.85], [0.61667, 0.98333, 0.9], [0.38333, 0.41667, 0.2], [0.9, 0.6, 0.75], [0.0, 0.7, 0.05], [0.01667, 0.38333, 0.1], [0.78333, 0.81667, 0.4]]}, "structure_after_relaxing": {"cell_angstrom": [[7.9697, -3.5786, -0.0003], [7.9697, 3.5786, -0.0003], [-0.0507, -0.0, 6.4957]], "symbols": ["Cu", "Cu", "In", "Sn", "Cu", "Cu", "Sn", "Sn", "Cu", "Cu", "Sn", "Sn", "Cu", "Cu", "Sn", "Sn", "Cu", "Cu", "Sn", "Sn"], "fractional_positions": [[0.69916, 0.40238, 0.14812], [0.79891, 0.50446, 0.44755], [0.81539, 0.18461, 0.5], [0.58435, 0.61439, 0.79647], [0.10121, 0.79959, 0.34868], [0.20041, 0.89879, 0.65132], [0.21675, 0.58409, 0.69944], [0.98156, 0.01844, -0.0], [0.30257, -0.00231, 0.94918], [0.40098, 0.09882, 0.24956], [0.41591, 0.78325, 0.30056], [0.18015, 0.21592, 0.59793], [0.49554, 0.20109, 0.55245], [0.59762, 0.30084, 0.85188], [0.61868, 0.98236, 0.89993], [0.38561, 0.41565, 0.20353], [0.90118, 0.59902, 0.75044], [0.00231, 0.69743, 0.05082], [0.01764, 0.38132, 0.10007], [0.78408, 0.81985, 0.40206]]}, "additives_sites": "One ordered arrangement, the lowest that the learned potential PET-MAD found on relaxing candidates. It also gave the starting volume.", "unused_percentage": "Where the design's additive is \"none\", nothing is added, and the percentage beside it has no effect.", "run_times": ["search of arrangements with the learned potential PET-MAD (20 atoms): 12 s on 16 vCPUs (Intel Xeon).", "r²SCAN relaxation of the cell, 2 runs (20 atoms): 151 to 627 s each on 16 vCPUs (AMD EPYC).", "r²SCAN bands in the DFT code (20 atoms): 136 s on 16 vCPUs (AMD EPYC)."]}